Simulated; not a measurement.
{"formula": "Y3Ni2Ge4", "space_group": "C2/m", "property": "plasma frequency and Fermi velocity", "method": {"name": "r²SCAN", "program": "The DFT code and BoltzTraP2 26.3.1", "known_error": "In our tests on 28 metals, its plasma frequencies missed the measured ones by 13% in the median and were mostly too high, most of all in the magnets Fe and FeSn, at 1.7 and 2.6 times the measured."}, "notes": ["BoltzTraP2 interpolated the bands from 897 irreducible k-points. The sums over the Fermi surface are at 300 K, without spin–orbit coupling. The plasma frequency is Drude's, unscreened. All electrons are taken to have one mean free path λ, which isn't calculated. Correlations that make electrons heavier are left out."], "structure": {"cell": {"a": 10.617, "b": 4.13, "c": 8.032, "beta": 106.61}, "sites": [["Y", "2a", 0, 0, 0], ["Y", "4i", 0.3757, 0, 0.3072], ["Ni", "4i", 0.3065, 0, 0.6292], ["Ge", "4i", 0.0922, 0, 0.3993], ["Ge", "4i", 0.2913, 0, 0.9226]], "relaxed_in": "r²SCAN", "starting_structure": "a calculated one from the Open Quantum Materials Database"}, "values": {"plasma_frequency_eV": 2.89, "rms_fermi_velocity_1e5_m_per_s": 3.71, "resistivity_times_mean_free_path_1e-16_ohm_m2": 23.4, "lowest_plasma_frequency_eV": 2.05, "highest_plasma_frequency_eV": 3.34, "resistivity_times_mean_free_path_along_best_axis_1e-16_ohm_m2": 19.0, "resistivity_times_mean_free_path_along_worst_axis_1e-16_ohm_m2": 40.9}, "ground_state": {"method": "r²SCAN", "program": "dft", "energy_above_hull_meV_per_atom": 6, "magnetic_order": "none"}, "notes_on_the_results": {"notes": ["The plasma frequency is 3.34 eV along b, 3.13 at 11° from a and 2.05 at 11° from the normal to the ab plane, with a root mean square of 2.89. On their own k-mesh, these sums have 0.44 states per eV and atom at the Fermi level.", "The resistivity times λ is 19.0 × 10⁻¹⁶ Ω m² along b, 19.6 at 11° from a and 40.9 at 11° from the normal to the ab plane, with a harmonic mean of 23.4."]}, "run_times": {"this_property": ["r²SCAN single point with band energies, 5 runs (9 atoms, 288 k-points): from 11 s (bands at 134 k-points) to 28 s (bands at 897 k-points) on 16 vCPUs (AMD EPYC), summing to 82 s.", "BoltzTraP2, band interpolation and Boltzmann transport, 3 runs (9 atoms, 5 bands): from 5 s (134 irreducible k-points) to 11 s (897 irreducible k-points) on 4 vCPUs (AMD EPYC), summing to 22 s.", "Together these used 23 vCPU-minutes."]}}